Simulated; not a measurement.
{"formula": "La3Mn4Sn4", "space_group": "Immm", "property": "Mössbauer parameters", "of": {"nucleus": "119Sn"}, "method": {"name": "r²SCAN", "program": "dft", "known_error": "In our tests its isomer shifts missed 27 measured ones by 0.12 mm/s on average, and its splittings were typically a quarter off, and too large for tin(II)."}, "notes": ["The parameters are for atoms at rest. Velocities are for the γ ray of 23.87 keV. The splitting has the sign of eQVzz, for the excited level's tabulated quadrupole moment Q of −132 mb (Stone, IAEA, INDC(NDS)-0833, 2021). A site's number counts its element's sites in the structure's order.", "The hyperfine field rests on the calculated magnetic order, leaves out its orbital and dipolar parts, and isn't given as a value. At Sb in Pd₂MnSb it was 15% too large (Phys. Rev. C 13, OSTI 7362589).", "The isomer shift is against CaSnO₃ or SnO₂, from the density at the nucleus by a straight line that is fitted to the measured shifts of 27 sites. How well it ranks similar crystals hasn't been tested.", "Spin–orbit coupling is left out, which can move the gradients at and beside Sn. In our tests it moved some heavy elements' by next to nothing, and Bi's in Bi₂Se₃ by over half.", "The gradients are those of the magnetic state, whose order, uneven filling of the orbitals or slight distortion can give a site a gradient or an asymmetry that the structure's symmetry forbids.", "The remaining notes are on the crystal's structure and ground state.", "r²SCAN can give a metal moments that are too large, or that the real one lacks, and can choose the wrong order.", "r²SCAN's large moments on Mn made several metals' volumes over 5% too large in our tests."], "structure": {"cell": {"a": 4.711, "b": 7.553, "c": 15.347}, "sites": [["La", "2a", 0, 0, 0], ["La", "4j", 0.5, 0, 0.3733], ["Mn", "8l", 0, 0.3156, 0.3273], ["Sn", "4h", 0, 0.1954, 0.5], ["Sn", "4i", 0, 0, 0.2177]], "relaxed_in": "r²SCAN", "starting_structure": "a calculated one from the Open Quantum Materials Database"}, "values": {"sites": {"Sn1": {"isomer_shift_mm_per_s": 1.83, "quadrupole_splitting_mm_per_s": -1.24, "Vzz_1e21_V_per_m2": 14.8, "asymmetry": 0.25, "Vzz_axis": "along b (towards a neighbouring Sn)", "contact_hyperfine_field_T": null}, "Sn2": {"isomer_shift_mm_per_s": 1.64, "quadrupole_splitting_mm_per_s": -0.55, "Vzz_1e21_V_per_m2": 6.61, "asymmetry": 0.04, "Vzz_axis": "along b", "contact_hyperfine_field_T": null}}, "mean_isomer_shift_mm_per_s": 1.74}, "ground_state": {"method": "r²SCAN", "program": "dft", "energy_above_hull_meV_per_atom": 0, "magnetic_order": "antiferromagnetic"}, "notes_on_the_results": {"notes": ["At Sn1 the calculation gives a contact hyperfine field of zero.", "At Sn2 the calculation gives a contact hyperfine field of size 8.3 T.", "By Löwdin's projections, Sn1's valence shell holds 1.39 s and 3.21 p electrons, of which the p orbital along the axis of Vzz holds 0.92 electrons, and the two across it 1.14 each on average; Sn2's valence shell holds 1.46 s and 3.59 p electrons, of which the p orbital along the axis of Vzz holds 1.20 electrons, and the two across it 1.19 each on average. These counts move charge from anions to cations, so they compare only between sites with like neighbours, and to about 0.03 electron. In our tests such counts followed large changes of a gradient, but not always those of about 10%. In a few test crystals an s electron was worth about +3.6 mm/s of shift, and a p electron −0.4."]}, "run_times": {"this_property": ["r²SCAN single point with electric field gradients, 2 runs (11 atoms, spin-polarised): 67 s (384 k-points) and 1.7 min (648 k-points) on 16 vCPUs (AMD EPYC).", "r²SCAN single point (11 atoms, 384 k-points, spin-polarised): 75 s on 16 vCPUs (AMD EPYC).", "Together these used 65 vCPU-minutes."]}}